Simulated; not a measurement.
{"material": "amorphous SiO₂/largely crystalline HfO₂ with an oxide layer of 75% Zr and 25% Nd", "family": "dipole layers between amorphous silica and largely crystalline hafnia", "design": {"dopant": "Zr", "codopant": "Nd", "share": 25}, "added_cations_1e14_per_cm2": {"Nd": 1.81, "Zr": 5.44}, "method": "Learned potentials made this structure. NEP89 quenched the two films, and PET-MAD relaxed them, and then, with every mass set to 25 u, melted the middle of the stack at 5000 K, held it at 3200 K for 4.5 ps, cooled it to 1400 K in 9 ps and then to 100 K, and relaxed it. r²SCAN in our DFT code at 500 eV (PAW, Γ point, dipole correction) then relaxed it for up to 12 steps, towards 0.12 eV/Å. Atoms tagged 0 stayed where the potentials put them, and those tagged 2 moved as one body. The undoped stacks' and crystalline oxides' values were calculated beforehand in our DFT code, with the same PAW files. A threshold shift is the vacuum step of a blank, which is the same stack with a layer of HfO₂, less this stack's. The learned potential is poor for open 4f shells, so it melted La in place of Nd, and only the DFT relaxation tells the two apart. There Nd is trivalent, with its 4f electrons held in the core, so their levels are left out of the gap.", "check_against_measurements": "This method missed its check: for six elements, differences between mean shifts were 0.32 V off, where 0.25 was allowed and predicting no change gives 0.44. That supports a large change's direction, and not its size. The other quantities are unchecked. No measured shift was compared for Nd. No measured shift was compared for Zr.", "limits": "There is no silicon channel, gate metal or fixed charge, and the layer was put at the interface by hand. The potentials have no explicit long-range electrostatics. PET-MAD's energies favour large dipoles more than r²SCAN's do, so it probably exaggerates differences between layers. The slab's free faces can set its gap. The melt's height is fixed by an assumed volume for each oxide, which the added thickness mostly repeats.", "note": "This is one small glass. Its step scatters from glass to glass by 0.6 to 1.2 V, depending on the layer, so only the mean of many is a prediction. A state's shares are as our DFT code divides it among the atoms, and another division would give other shares.", "caution": "Some of these results are doubtful; see the notes after them.", "zero_of_the_shifts": "The blank only adds HfO₂ to HfO₂, which should shift nothing, yet its vacuum step lies 0.26 ± 0.05 V from that of the stack with no layer, for an unknown cause. So the zero of these shifts is unsure by about that much, and those from the blank were mostly more negative than the measured ones. This layer's mean shift is negative from the blank and positive from the stack with no layer, so the calculation doesn't show which way it moves a threshold.", "threshold_shift_of_all_cells_V": {"mean": -0.208, "standard_error": 0.073, "cells": 128, "mean_from_the_stack_with_no_layer": 0.056}, "r2SCAN": {"vacuum_step_hafnia_less_silica_eV": 1.586, "slab_gap_eV": 2.35, "highest_filled_state_shares": {"O": 0.95, "Si": 0.0, "Hf": 0.05, "Nd": 0.0, "Zr": 0.0}, "lowest_empty_state_shares": {"O": 0.67, "Si": 0.28, "Hf": 0.01, "Nd": 0.04, "Zr": 0.01}, "threshold_shift_V": -2.47, "largest_force_left_eV_per_angstrom": 0.081, "dopants": {"Nd": {"effective_coordination_number": 4.43, "oxygen_bond_angstrom": 2.336, "share_of_its_oxygens_on_Si": 0.0, "share_of_its_oxygens_on_Hf": 0.82}, "Zr": {"effective_coordination_number": 5.11, "oxygen_bond_angstrom": 2.078, "share_of_its_oxygens_on_Si": 0.0, "share_of_its_oxygens_on_Hf": 0.88}}, "Si_O_Si_bridges": 48, "oxygens_on_one_Si": 0, "O_O_bonds": 0}, "structure_from_the_learned_potentials": {"cell_angstrom": [10.5, 10.5, 29.0], "elements": "O Si O O O O Si O O O Si O O Si O O Si Si Si O O Si O O O Si Si O Si O O O Si O O Si Si O O Si O Si O Si O O O O Si Si O O Si O O Si O O Si O O O O O O O Si O O O Si O O O Hf O O O O O Hf O O Hf O O Hf O O O Hf O O O Hf O O O Hf O Hf O O O O O O O O O O O Hf O O Hf Hf Hf O O Hf O O Hf Hf Hf Hf Hf Hf Hf O O O Hf Hf Hf O O O O O O Hf O Nd O Zr O O O Zr Zr O Nd O O Zr O O O O Zr O O O O Zr", "tags": "01001000101100110111010010110011010010011000100000010010000101110110111111221222111211221221211221211122211212222211212222212122211111112111121211111111111111111111111", "positions_angstrom": [[7.891, 5.193, 6.204], [9.337, 1.794, 10.27], [6.822, 0.282, 7.934], [1.609, 0.13, 7.884], [1.869, 1.56, 10.181], [0.536, 1.276, 5.763], [8.693, 3.921, 6.868], [8.406, 7.182, 7.905], [3.47, 9.035, 11.845], [0.491, 7.145, 7.798], [8.792, 4.703, 9.972], [7.792, 1.698, 9.78], [2.058, 3.404, 5.254], [9.74, 7.282, 8.844], [9.676, 6.094, 10.001], [7.06, 8.934, 9.819], [4.563, 2.6, 8.142], [2.342, 7.994, 11.285], [3.253, 5.118, 11.347], [7.257, 5.051, 10.395], [5.439, 8.671, 7.637], [9.947, 9.346, 11.087], [3.94, 5.146, 5.115], [1.858, 6.798, 5.524], [3.008, 5.237, 9.748], [4.308, 0.776, 5.814], [6.011, 5.99, 10.852], [0.886, 8.707, 11.612], [6.03, 9.64, 8.788], [7.02, 7.79, 5.731], [6.032, 9.869, 12.028], [4.005, 1.149, 11.77], [7.302, 1.797, 8.2], [9.841, 8.73, 9.585], [4.41, 7.724, 5.369], [0.564, 7.515, 6.201], [7.082, 8.725, 11.432], [9.622, 7.086, 5.573], [4.414, 2.258, 5.065], [3.155, 2.252, 10.886], [9.812, 0.505, 11.181], [1.221, 1.483, 8.686], [6.127, 2.892, 8.24], [3.434, 6.524, 5.851], [4.861, 5.153, 11.676], [3.928, 3.719, 7.188], [5.436, 10.142, 5.456], [4.317, 1.161, 7.406], [8.194, 6.815, 6.325], [3.628, 3.622, 5.599], [8.135, 2.38, 6.916], [2.508, 6.472, 11.978], [0.884, 2.815, 6.183], [3.536, 6.479, 7.461], [10.133, 1.563, 8.898], [1.424, 10.497, 6.262], [8.848, 4.271, 8.429], [2.868, 0.084, 5.526], [5.616, 8.594, 6.02], [9.404, 3.373, 10.806], [0.703, 9.109, 5.944], [6.54, 7.234, 11.761], [2.787, 3.593, 11.764], [4.803, 10.156, 9.748], [10.112, 3.799, 6.095], [4.093, 2.682, 9.668], [3.627, 6.573, 9.04], [1.507, 2.741, 7.699], [5.182, 6.625, 9.58], [8.624, 8.861, 11.928], [4.546, 10.141, 11.355], [2.729, 7.785, 9.708], [1.459, 9.07, 17.926], [6.64, 0.928, 20.132], [10.075, 0.662, 22.405], [8.328, 10.046, 22.118], [10.31, 6.044, 20.31], [6.576, 9.724, 23.93], [8.326, 7.322, 21.926], [8.323, 2.073, 21.919], [7.324, 5.238, 14.906], [8.315, 9.111, 17.898], [5.135, 3.691, 17.928], [4.824, 8.577, 23.508], [5.332, 9.129, 19.151], [6.296, 6.148, 20.249], [1.324, 8.578, 23.511], [1.324, 4.8, 22.121], [10.046, 0.962, 20.197], [4.824, 10.047, 22.116], [8.324, 3.324, 23.505], [0.835, 3.508, 17.987], [8.325, 4.798, 22.119], [3.881, 9.054, 16.986], [6.692, 10.363, 18.378], [3.076, 2.031, 23.875], [3.079, 7.283, 23.883], [8.326, 6.212, 18.12], [6.575, 5.911, 22.41], [2.956, 8.623, 19.974], [8.545, 1.78, 16.043], [3.086, 3.415, 19.814], [4.822, 4.799, 22.12], [6.571, 7.283, 23.878], [6.574, 2.032, 23.873], [10.154, 2.988, 15.666], [5.144, 5.381, 15.251], [4.821, 7.324, 21.923], [4.965, 8.989, 14.737], [4.822, 2.073, 21.919], [10.071, 2.03, 23.878], [1.324, 10.048, 22.118], [3.074, 0.662, 22.404], [1.321, 7.326, 21.929], [10.221, 0.525, 16.477], [9.95, 4.915, 18.745], [8.326, 8.576, 23.509], [4.794, 7.374, 16.001], [3.073, 9.724, 23.931], [1.321, 2.075, 21.921], [4.823, 3.324, 23.505], [10.076, 9.723, 23.934], [10.072, 7.281, 23.887], [1.252, 7.385, 19.742], [10.074, 5.914, 22.413], [1.367, 2.473, 19.849], [1.323, 3.326, 23.507], [6.576, 0.661, 22.403], [3.073, 5.914, 22.412], [8.303, 2.386, 19.866], [10.352, 8.774, 19.825], [9.169, 5.739, 15.511], [10.066, 3.467, 20.192], [8.705, 7.505, 16.673], [4.638, 7.321, 19.827], [4.745, 2.398, 19.744], [6.574, 4.472, 23.933], [6.495, 3.486, 20.076], [3.205, 0.908, 20.297], [8.279, 3.772, 18.323], [5.144, 6.569, 17.891], [10.074, 4.471, 23.935], [3.218, 10.103, 18.733], [3.072, 4.472, 23.935], [1.013, 5.454, 15.768], [0.742, 6.296, 17.893], [1.768, 8.935, 16.009], [1.545, 1.033, 18.36], [7.036, 3.429, 15.701], [2.65, 3.515, 15.879], [1.217, 2.022, 16.5], [4.655, 3.576, 16.017], [2.484, 0.395, 15.687], [6.665, 2.383, 13.154], [2.747, 7.157, 15.564], [8.391, 1.181, 18.196], [4.71, 0.135, 15.729], [4.682, 1.0, 18.044], [6.628, 0.366, 16.405], [3.021, 6.18, 20.233], [6.959, 7.23, 15.703], [6.607, 5.028, 18.665], [10.493, 8.049, 15.773], [8.159, 1.313, 14.2], [4.891, 1.971, 14.768], [7.318, 4.527, 13.144], [10.107, 10.224, 18.576]]}, "structure_after_r2SCAN": {"cell_angstrom": [10.5, 10.5, 29.0], "elements": "O Si O O O O Si O O O Si O O Si O O Si Si Si O O Si O O O Si Si O Si O O O Si O O Si Si O O Si O Si O Si O O O O Si Si O O Si O O Si O O Si O O O O O O O Si O O O Si O O O Hf O O O O O Hf O O Hf O O Hf O O O Hf O O O Hf O O O Hf O Hf O O O O O O O O O O O Hf O O Hf Hf Hf O O Hf O O Hf Hf Hf Hf Hf Hf Hf O O O Hf Hf Hf O O O O O O Hf O Nd O Zr O O O Zr Zr O Nd O O Zr O O O O Zr O O O O Zr", "tags": "01001000101100110111010010110011010010011000100000010010000101110110111111221222111211221221211221211122211212222211212222212122211111112111121211111111111111111111111", "positions_angstrom": [[7.891, 5.193, 6.204], [9.343, 1.801, 10.273], [6.822, 0.282, 7.934], [1.609, 0.13, 7.884], [1.875, 1.555, 10.172], [0.536, 1.276, 5.763], [8.693, 3.921, 6.868], [8.406, 7.182, 7.905], [3.472, 9.043, 11.8], [0.491, 7.145, 7.798], [8.8, 4.706, 9.977], [7.805, 1.711, 9.763], [2.058, 3.404, 5.254], [9.74, 7.282, 8.844], [9.694, 6.092, 9.985], [7.06, 8.933, 9.809], [4.563, 2.6, 8.142], [2.348, 7.992, 11.263], [3.241, 5.118, 11.336], [7.268, 5.066, 10.371], [5.439, 8.671, 7.637], [9.951, 9.344, 11.075], [3.94, 5.146, 5.115], [1.858, 6.798, 5.524], [2.995, 5.226, 9.731], [4.308, 0.776, 5.814], [6.014, 5.975, 10.862], [0.892, 8.705, 11.573], [6.03, 9.64, 8.788], [7.02, 7.79, 5.731], [6.038, 9.878, 12.008], [4.022, 1.156, 11.751], [7.302, 1.797, 8.2], [9.839, 8.734, 9.563], [4.41, 7.724, 5.369], [0.564, 7.515, 6.201], [7.083, 8.727, 11.43], [9.622, 7.086, 5.573], [4.414, 2.258, 5.065], [3.155, 2.252, 10.887], [9.819, 0.498, 11.153], [1.221, 1.483, 8.686], [6.127, 2.892, 8.24], [3.434, 6.524, 5.851], [4.845, 5.147, 11.653], [3.928, 3.719, 7.188], [5.436, 10.142, 5.456], [4.317, 1.161, 7.406], [8.194, 6.815, 6.325], [3.628, 3.622, 5.599], [8.135, 2.38, 6.916], [2.505, 6.477, 11.945], [0.884, 2.815, 6.183], [3.536, 6.479, 7.461], [10.135, 1.571, 8.89], [1.424, 10.497, 6.262], [8.848, 4.271, 8.429], [2.868, 0.084, 5.526], [5.616, 8.594, 6.02], [9.435, 3.381, 10.782], [0.703, 9.109, 5.944], [6.528, 7.242, 11.74], [2.77, 3.593, 11.744], [4.804, 10.166, 9.734], [10.112, 3.799, 6.095], [4.081, 2.684, 9.656], [3.633, 6.56, 9.045], [1.507, 2.741, 7.699], [5.188, 6.596, 9.567], [8.63, 8.847, 11.9], [4.557, 10.146, 11.349], [2.734, 7.782, 9.683], [1.277, 9.052, 17.904], [6.431, 0.912, 20.069], [9.865, 0.664, 22.365], [8.118, 10.047, 22.078], [10.098, 6.045, 20.277], [6.366, 9.725, 23.89], [8.116, 7.324, 21.886], [8.113, 2.074, 21.878], [7.203, 5.151, 14.911], [8.13, 9.079, 17.829], [4.948, 3.651, 17.872], [4.615, 8.578, 23.467], [5.126, 9.11, 19.1], [6.093, 6.148, 20.21], [1.114, 8.58, 23.471], [1.114, 4.801, 22.08], [9.838, 0.958, 20.143], [4.614, 10.048, 22.075], [8.114, 3.325, 23.464], [0.617, 3.544, 17.876], [8.116, 4.799, 22.078], [3.695, 8.97, 16.933], [6.489, 10.329, 18.33], [2.866, 2.033, 23.834], [2.87, 7.284, 23.843], [8.101, 6.2, 18.084], [6.365, 5.913, 22.369], [2.761, 8.626, 19.96], [8.405, 1.618, 15.98], [2.876, 3.393, 19.742], [4.613, 4.8, 22.079], [6.362, 7.285, 23.838], [6.364, 2.033, 23.832], [9.976, 2.859, 15.584], [5.006, 5.265, 15.233], [4.611, 7.325, 21.883], [4.752, 8.888, 14.664], [4.613, 2.074, 21.878], [9.861, 2.031, 23.837], [1.114, 10.049, 22.078], [2.864, 0.664, 22.363], [1.112, 7.327, 21.888], [10.046, 0.428, 16.432], [9.715, 4.916, 18.732], [8.116, 8.577, 23.469], [4.6, 7.271, 15.967], [2.864, 9.726, 23.891], [1.111, 2.076, 21.881], [4.613, 3.325, 23.464], [9.866, 9.724, 23.894], [9.862, 7.282, 23.846], [1.051, 7.381, 19.733], [9.864, 5.915, 22.372], [1.151, 2.471, 19.812], [1.113, 3.327, 23.466], [6.367, 0.662, 22.363], [2.864, 5.915, 22.371], [8.084, 2.365, 19.826], [10.144, 8.771, 19.806], [9.032, 5.632, 15.54], [9.859, 3.454, 20.135], [8.529, 7.466, 16.636], [4.431, 7.313, 19.808], [4.539, 2.375, 19.712], [6.364, 4.473, 23.892], [6.274, 3.473, 20.049], [3.007, 0.894, 20.238], [8.053, 3.761, 18.298], [4.935, 6.533, 17.848], [9.864, 4.472, 23.894], [3.034, 10.076, 18.7], [2.863, 4.473, 23.894], [0.857, 5.322, 15.923], [0.503, 6.323, 17.89], [1.584, 8.828, 15.999], [1.339, 1.035, 18.313], [6.87, 3.264, 15.56], [2.462, 3.454, 15.819], [1.037, 1.948, 16.452], [4.462, 3.482, 15.986], [2.283, 0.302, 15.64], [6.498, 2.351, 13.313], [2.557, 7.004, 15.564], [8.184, 1.155, 18.131], [4.506, 0.026, 15.679], [4.492, 0.961, 17.965], [6.425, 0.262, 16.331], [2.814, 6.175, 20.168], [6.802, 7.15, 15.64], [6.388, 5.014, 18.654], [10.306, 8.001, 15.712], [8.046, 1.148, 14.124], [4.679, 1.875, 14.704], [7.21, 4.496, 13.12], [9.903, 10.191, 18.551]]}, "notes_on_the_results": {"known_limit": "Where our DFT code holds a lanthanide's 4f shell in the core, it uses pslibrary's PAW files with an added f projector. That projector was set by agreement with VASP, so a repeat in VASP isn't wholly independent. "}, "run_times": ["melt and quench of 2 cells with the learned potential PET-MAD, 64 runs (167 atoms): 2,151 to 5,577 s each on 4 vCPUs (AMD EPYC, Intel Xeon).", "r²SCAN relaxation in our DFT code, 128 runs (167 atoms): 138 to 775 s each on 16 vCPUs (AMD EPYC, Intel Xeon).", "HSE06 single point in our DFT code, 4 runs (167 atoms): 468 to 963 s each on 16 vCPUs (AMD EPYC, Intel Xeon)."]}